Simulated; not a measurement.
{"formula": "Y5Sb4P", "space_group": "I4/mmm", "property": "plasma frequency and Fermi velocity", "method": {"name": "r²SCAN+rVV10", "program": "The DFT code and BoltzTraP2 26.3.1", "known_error": "In our tests on 28 metals, its plasma frequencies missed the measured ones by 13% in the median and were mostly too high, most of all in the magnets Fe and FeSn, at 1.7 and 2.6 times the measured."}, "notes": ["BoltzTraP2 interpolated the bands from 10074 irreducible k-points. The sums over the Fermi surface are at 300 K, without spin–orbit coupling. The plasma frequency is Drude's, unscreened. All electrons are taken to have one mean free path λ, which isn't calculated. Correlations that make electrons heavier are left out."], "values": {"plasma_frequency_eV": 1.83, "rms_fermi_velocity_1e5_m_per_s": 5.79, "resistivity_times_mean_free_path_1e-16_ohm_m2": 88.6, "lowest_plasma_frequency_eV": 1.8, "highest_plasma_frequency_eV": 1.9, "resistivity_times_mean_free_path_along_best_axis_1e-16_ohm_m2": 84.5, "resistivity_times_mean_free_path_along_worst_axis_1e-16_ohm_m2": 90.8}, "structure": {"cell": {"a": 4.31, "c": 30.385}, "sites": [["Y", "2a", 0, 0, 0], ["Y", "4e", 0, 0, 0.2004], ["Y", "4e", 0, 0, 0.407], ["Sb", "4e", 0, 0, 0.0991], ["Sb", "4e", 0, 0, 0.3025], ["P", "2b", 0, 0, 0.5]], "relaxed_in": "r²SCAN+rVV10", "starting_structure": "a calculated one from the Alexandria database"}, "ground_state": {"method": "r²SCAN+rVV10", "program": "dft", "energy_above_hull_meV_per_atom": 45, "magnetic_order": "none"}, "notes_on_the_results": {"notes": ["The plasma frequency is 1.80 eV in the ab plane and 1.90 along c, with a root mean square of 1.83. On their own k-mesh, these sums have 0.11 states per eV and atom at the Fermi level.", "The resistivity times λ is 90.8 × 10⁻¹⁶ Ω m² in the ab plane and 84.5 along c, with a harmonic mean of 88.6."]}, "run_times": {"this_property": ["r²SCAN+rVV10 single point with band energies, 18 runs (10 atoms, 243 k-points): from 7 s (bands at 35 k-points) to 74 s (bands at 2,015 k-points) on 16 vCPUs (AMD EPYC), summing to 9.9 min.", "BoltzTraP2, band interpolation and Boltzmann transport, 5 runs (10 atoms, 8 bands): from 3 s (35 irreducible k-points) to 14 s (1,300 irreducible k-points) on 4 vCPUs (AMD EPYC), summing to 28 s.", "BoltzTraP2, band interpolation and Boltzmann transport, 2 runs (10 atoms, 8 bands): 68 s (3,582 irreducible k-points) and 6.9 min (10,074 irreducible k-points) on 32 vCPUs.", "Together these used 6.9 vCPU-hours."]}}